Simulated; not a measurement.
{"formula": "Cs2UO2Br4", "space_group": "P2_1/c", "property": "Bader charges", "method": {"name": "r²SCAN+rVV10, with Bader's analysis of the density", "program": "our DFT code", "known_error": "In our tests on over 100 crystals, our DFT code's and VASP's mean charges of an element differed by 0.01 e in the median, and by about 0.3 e at most, in perchlorates, where our DFT code's match a calculation with all the electrons."}, "notes": ["A Bader charge is not an oxidation state: in a salt it's usually smaller, and in an alloy it also counts how the atoms share the space.", "Our own script averages the atoms' charges, and gives any maximum of the density on a bond between two like atoms of a non-metal or metalloid to those atoms.", "The values leave out spin–orbit coupling.", "The remaining notes are on the crystal's structure and ground state.", "Where empty 5f levels set the gap, that in r²SCAN+rVV10 can be far narrower than a hybrid functional's, and we haven't tested it against measurement.", "With spin–orbit coupling a gap in r²SCAN+rVV10 is usually too narrow, so it needn't be nearer the real one than the gap without."], "structure": {"cell": {"a": 6.372, "b": 9.68, "c": 9.862, "beta": 104.24}, "sites": [["Cs", "4e", 0.3258, 0.1186, 0.6628], ["U", "2a", 0, 0, 0], ["O", "4e", 0.2134, 0.1002, 0.963], ["Br", "4e", 0.1571, 0.0602, 0.2869], ["Br", "4e", 0.2576, 0.7404, 0.5279]], "relaxed_in": "r²SCAN+rVV10", "starting_structure": "a measured one from the Crystallography Open Database"}, "values": {"mean_charges_e": {"Cs": 0.87, "U": 2.76, "O": -0.94, "Br": -0.65}, "mean_basin_volumes_Å3": {"Cs": 37.7, "U": 16.8, "O": 18.0, "Br": 40.5}}, "ground_state": {"method": "r²SCAN+rVV10", "program": "our DFT code", "energy_above_hull_meV_per_atom": 0, "magnetic_order": "none"}, "run_times": {"this_property": ["Our DFT code, r²SCAN+rVV10 single point with Bader charges (18 atoms, 60 k-points): 27 s on 16 vCPUs (AMD EPYC)."]}}